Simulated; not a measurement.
{"formula": "LuPd5As", "space_group": "P4/mmm", "property": "Bader charges", "method": {"name": "r²SCAN, with Bader's analysis of the density", "program": "our DFT code", "known_error": "In our tests on over 100 crystals, our DFT code's and VASP's mean charges of an element differed by 0.01 e in the median, and by about 0.3 e at most, in perchlorates, where our DFT code's match a calculation with all the electrons."}, "notes": ["Sites are numbered by element in the order of the structure's list, and are given only where an element's atoms differ by 0.05 e or more.", "A Bader charge is not an oxidation state: in a salt it's usually smaller, and in an alloy it also counts how the atoms share the space.", "Our own script averages the atoms' charges, and gives any maximum of the density on a bond between two like atoms of a non-metal or metalloid to those atoms.", "Electrons between the atoms, as in an electride, count as an atom's unless the density has a maximum there."], "values": {"mean_charges_e": {"Lu": 1.7, "Pd": -0.36, "As": 0.13}, "charges_of_unlike_sites_e": {"Pd1": -0.56, "Pd2": -0.32}, "mean_basin_volumes_Å3": {"Lu": 12.8, "Pd": 17.7, "As": 14.6}}, "structure": {"cell": {"a": 4.048, "c": 7.067}, "sites": [["Lu", "1a", 0, 0, 0], ["Pd", "1c", 0.5, 0.5, 0], ["Pd", "4i", 0, 0.5, 0.2893], ["As", "1d", 0.5, 0.5, 0.5]], "relaxed_in": "r²SCAN", "starting_structure": "a calculated one from the Alexandria database"}, "ground_state": {"method": "r²SCAN", "program": "our DFT code", "energy_above_hull_meV_per_atom": 0, "magnetic_order": "none"}, "run_times": {"this_property": ["Our DFT code, r²SCAN single point with Bader charges (7 atoms, 720 k-points): 30 s on 4 vCPUs (Intel Xeon)."]}}